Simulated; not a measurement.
{"formula": "Pd4PtAgAu2", "space_group": "P4/mmm", "property": "orbital make-up of the electronic states", "method": {"name": "r²SCAN, with Löwdin's projections of the states", "program": "our DFT code", "known_error": "In our tests on 61 crystals, our DFT code and VASP agreed within 0.05 eV on a centre and 1 point on a share nine times in ten, but another choice of orbitals often changes a share by 10 to 60% of itself, and typically moves a centre by 0.1 eV, or by 0.3 for an early metal's d and 0.7 for a metal's p."}, "notes": ["Our DFT code projects the states on free atoms' orbitals, made orthogonal by Löwdin's method, and our own script averages over energy, so counts and shares are approximate.", "A shell's centre is the mean energy of the middle 80% of its filled states, over all its element's atoms, and its marks are the means around their 10% and 90% points. Its count includes its share of the bonds, so a formally empty shell has one too.", "Energies are from the Fermi level, and states are counted down to −12 eV. A shell may have gaps between its marks, so its centre is a mean and needn't be a level. Weight in a distant band can pull a mark far out, and the centre too.", "Densities of states are of both spins, and are converged to about 5%, except beside narrow peaks and in dips. Those at the Fermi level are averaged over about 0.1 eV, so beside a steep edge they take in its tail.", "The rest of the states lies in shells that aren't named, such as most elements' outer s, or in no orbital, as between the atoms. Most metals' empty p shells aren't projected on, so their neighbours' counts and shares take in part of that weight.", "These states are calculated without spin–orbit coupling, which would split Au 5d and Pt 5d."], "caution": "The crystal's structure or ground state is in some doubt; see the notes after the results.", "structure": {"cell": {"a": 4, "c": 7.918}, "sites": [["Pd", "4i", 0, 0.5, 0.2464], ["Pt", "1a", 0, 0, 0], ["Ag", "1d", 0.5, 0.5, 0.5], ["Au", "1b", 0, 0, 0.5], ["Au", "1c", 0.5, 0.5, 0]], "relaxed_in": "r²SCAN", "starting_structure": "a calculated one from the Alexandria database"}, "values": {"filled_shells": {"Pd 4d": {"electrons_per_atom": 9.4, "centre_eV": -2.26, "lower_mark_eV": -4.8, "upper_mark_eV": -0.6}, "Pt 5d": {"electrons_per_atom": 9.0, "centre_eV": -2.68, "lower_mark_eV": -5.3, "upper_mark_eV": -0.5}, "Ag 4d": {"electrons_per_atom": 9.8, "centre_eV": -4.25, "lower_mark_eV": -5.6, "upper_mark_eV": -2.1}, "Au 5d": {"electrons_per_atom": 9.7, "centre_eV": -4.08, "lower_mark_eV": -5.6, "upper_mark_eV": -1.4}}, "states_at_the_fermi_level_per_eV_per_atom": 0.82, "mean_states_per_eV_per_atom_in_ranges_from_the_fermi_level": {"−1.5 to 0 eV": 1.64, "−0.3 to 0 eV": 1.03, "0 to 0.3 eV": 0.67, "0 to 1.5 eV": 0.35}, "shares_at_the_fermi_level_percent": {"Pd 4d": 58, "Pt 5d": 22, "Au 5d": 6, "Ag 4d": 1, "the rest": 13}, "states_at_the_fermi_level_per_eV_per_atom_of_its_element": {"Pd 4d": 0.95, "Pt 5d": 1.44, "Ag 4d": 0.08, "Au 5d": 0.21}}, "ground_state": {"method": "r²SCAN", "program": "our DFT code", "energy_above_hull_meV_per_atom": 28, "magnetic_order": "antiferromagnetic", "kind_of_order_is_decided_in_this_method": false}, "notes_on_the_results": {"notes": ["Within 1.5 eV of the Fermi level the density of states, per eV and atom and averaged over about 0.1 eV, is highest (2.07) at −1.10 eV. Within 1.5 eV of the Fermi level it is lowest (0.21) at +0.65 eV.", "The remaining notes are on the crystal's structure and ground state.", "The magnetic order is undecided, since the lowest states are too close to rank with confidence. DFT often gives a metal weak moments that the real one lacks, so this one's may not be real.", "Spin–orbit coupling takes the ground state's density of states at the Fermi level from 0.82 to 1.00 per eV per atom. So large a change may come from a sharp peak, and is then unreliable.", "The moments vanish in a run with spin–orbit coupling, so the magnetic order that is given may exist only without it."]}, "run_times": {"this_property": ["Our DFT code, r²SCAN single point with density of states (16 atoms, 243 k-points, 1,280-point k-mesh for the density of states, spin-polarised): 58 s on 16 vCPUs (AMD EPYC)."]}}